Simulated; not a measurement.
{"formula": "KNaPbCl6", "space_group": "P-31c", "property": "electric field gradients and quadrupole couplings", "method": {"name": "r²SCAN+rVV10", "program": "dft", "known_error": "In our tests on 74 crystals, 83 quadrupole couplings of various elements lay typically 10% from the measured ones, and within 25% four times in five, though small ones can be far off."}, "notes": ["The gradients are for atoms at rest. Vzz is the tensor's principal value of largest size. A coupling is the size of eQVzz/h, for the isotope's tabulated quadrupole moment Q (Stone, IAEA, INDC(NDS)-0833, 2021).", "Spin–orbit coupling is left out, which can move the gradients at and beside Pb. In our tests it moved some heavy elements' by next to nothing, and Bi's in Bi₂Se₃ by over half.", "We haven't compared a gradient at Pb with measurement, so the known error doesn't cover it.", "The remaining notes are on the crystal's structure and ground state.", "The gap of a halide in r²SCAN+rVV10 is typically 25 to 35% too narrow, by our tests."], "structure": {"cell": {"a": 6.946, "c": 12.809}, "sites": [["K", "2b", 0, 0, 0], ["Na", "2c", "1/3", "2/3", 0.25], ["Pb", "2d", "2/3", "1/3", 0.25], ["Cl", "12i", 0.0241, 0.3803, 0.6345]], "relaxed_in": "r²SCAN+rVV10", "starting_structure": "a calculated one from the Alexandria database"}, "values": {"sites": {"K": {"Vzz_1e21_V_per_m2": -0.096, "asymmetry": 0.0, "isotope": "39K", "quadrupole_coupling_size_MHz": 0.14, "highest_NQR_line_MHz": 0.07}, "Na": {"Vzz_1e21_V_per_m2": 0.23, "asymmetry": 0.0, "isotope": "23Na", "quadrupole_coupling_size_MHz": 0.567, "highest_NQR_line_MHz": 0.283}, "Pb": {"Vzz_1e21_V_per_m2": -0.5, "asymmetry": 0.0}, "Cl": {"Vzz_1e21_V_per_m2": 18.9, "asymmetry": 0.14, "Vzz_axis": "towards a neighbouring Pb", "isotope": "35Cl", "quadrupole_coupling_size_MHz": 37.3, "highest_NQR_line_MHz": 18.7}}}, "ground_state": {"method": "r²SCAN+rVV10", "program": "dft", "energy_above_hull_meV_per_atom": 37, "magnetic_order": "none"}, "notes_on_the_results": {"notes": ["Among the atoms of Cl, Vzz lies along 6 different directions.", "By Löwdin's projections, Cl's p orbital along the axis of Vzz holds 1.61 electrons, and the two across it 1.95 each on average. These counts move charge from anions to cations, so they compare only between sites with like neighbours, and to about 0.03 electron. In our tests such counts followed large changes of a gradient, but not always those of about 10%."]}, "run_times": {"this_property": ["r²SCAN+rVV10 single point with electric field gradients (18 atoms, 75 k-points): 26 s on 4 vCPUs (Intel Xeon).", "r²SCAN+rVV10 single point (18 atoms, 75 k-points): 31 s on 4 vCPUs (Intel Xeon).", "Together these used 3.8 vCPU-minutes."]}}